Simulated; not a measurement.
{"molecule": "RuF2(CO)2", "what": "The cross section and rate for the ionisation of dicarbonyldifluororuthenium by electrons, with its polarisability, in the gas", "formula": "C2F2O2Ru", "ligands": {"CO": "carbonyl"}, "about": "Each species is calculated as one molecule in vacuum, in its lowest form found. Molecules are chosen to fill series, and some have never been made.", "series": ["The ions of Ru(CO)2X2, in the gas", "The ions of RuFₙ(CO)2, in the gas", "The ions of RuF2(CO)ₙ, in the gas"], "method": {"structure": "The lowest form found of the neutral, a singlet, from starts that the learned potential OrbMol-v2 proposed. It was relaxed in ωB97X-D3(BJ), in PySCF.", "cross_section": "The binary-encounter-Bethe (BEB) model of Kim and Rudd (Phys. Rev. A 50, 3954), a formula with no fitted constant, on the binding and kinetic energies of Hartree–Fock orbitals from PySCF 2.15.1. Those are in def2-TZVP. The level with the largest share (98%) of the orbital that ωB97X-D3(BJ)'s ion lacks is moved to ωB97M-V's vertical ionisation energy, as is any that lies above that, and the others keep Hartree–Fock's energies, which are often too deep. The rates depend strongly on those levels, so they're rougher than the peak. It's the total over all the ions that a collision gives, but leaves out excitation followed by autoionisation. Orbitals of like energies are listed together. Atoms beyond Ne have that basis uncontracted, and SBKJC core potentials, after Huo and Kim (Chem. Phys. Lett. 319, 576). Ionisation from those cores is left out.", "on_G₀W₀'s_levels": "The same sum, on ωB97X-D3(BJ)'s orbitals in that basis, with their binding energies from PySCF's G₀W₀ (density-fitted, by analytic continuation), and with no level moved. Each estimates a band of the photoelectron spectrum, without spin–orbit coupling, though beyond about 20 eV a real band often breaks up into satellites. Levels that DFT puts deeper than 40 eV only keep DFT's energies, and are marked so. A level's make-up is Löwdin's, in the free atoms' orbitals.", "dipole_and_polarisability": "ωB97M-V without its VV10 term, in PySCF, with all electrons in x2c-TZVPPall and diffuse functions. The polarisability is the electronic part alone, from the dipole in small static fields."}, "checks_against_measurements": ["On 1 measured peak cross section of a transition metal's compound, BEB on Hartree–Fock's levels is off by 0.30 Å² (2.0%), but that is too few to judge. BEB on G₀W₀'s levels is off by 9.7%.", "The rates, and the cross sections away from the peak, aren't checked.", "On 23 measured first photoelectron bands of transition metals' compounds (mostly closed shells), G₀W₀ is off by a mean of 0.25 eV (2.6%) and at most 0.7 eV, which passes the limit of 5% that was set beforehand. Their deeper levels aren't checked.", "On 16 measured polarisabilities (of hydrides, halides, three metallocenes and OsO4), ωB97M-V is off by a mean of 0.31 Å³ (3.6%), which passes the limit of 6% that was set beforehand, as do its trends. It had no case like this one, so this counts as unchecked."], "doubts": ["Some of these results are doubtful; see the notes after them."], "vertical_ionisation_energy_eV": {"ωB97M-V": 10.08, "PBE0-D3(BJ)": 10.04, "r²SCAN-D4": 9.88, "B2GP-PLYP-D3(BJ)": 10.2, "CCSD(T)": 10.19}, "Hartree–Fock_orbitals_[binding_eV,kinetic_eV,electrons]": [[11.9, 79.3, 2, "moved to the ionisation energy"], [12.4, 82.9, 2], [13.9, 67.8, 2], [15.0, 81.9, 2], [15.6, 79.2, 4], [16.8, 73.8, 6], [18.5, 55.6, 2], [19.2, 52.4, 6], [19.9, 54.7, 4], [23.5, 68.2, 4], [40.0, 105.6, 4], [42.5, 77.8, 4], [63.1, 59.8, 6], [90.5, 37.2, 2], [311.4, 436.1, 4], [563.5, 794.5, 4], [713.0, 1013.4, 4]], "BEB_cross_section_Å²": {"12 eV": 0.135, "15 eV": 0.498, "20 eV": 1.84, "30 eV": 5.26, "50 eV": 8.88, "70 eV": 10.3, "100 eV": 11.0, "200 eV": 9.88, "500 eV": 6.43, "1000 eV": 4.07}, "its_peak": {"eV": 107, "Å²": 11.0}, "BEB_rate_coefficient_for_Maxwellian_electrons_m³_per_s": {"kT = 2 eV": {"value": 9e-17, "with_the_methods'_highest_and_lowest_ionisation_energies": [8.6e-17, 9.8e-17]}, "kT = 3 eV": {"value": 8.9e-16, "with_the_methods'_highest_and_lowest_ionisation_energies": [8.6e-16, 9.3e-16]}, "kT = 5 eV": {"value": 7.4e-15, "with_the_methods'_highest_and_lowest_ionisation_energies": [7.3e-15, 7.6e-15]}, "kT = 10 eV": {"value": 5.1e-14, "with_the_methods'_highest_and_lowest_ionisation_energies": [5.1e-14, 5.1e-14]}}, "on_G₀W₀'s_levels": {"G₀W₀_levels_[binding_eV,kinetic_eV,electrons,make-up]": [[10.2, 82.0, 4, "48% Ru 4d, 38% F 2p"], [12.1, 69.4, 2, "60% Ru 4d, 20% O 2p"], [13.3, 82.0, 4, "96% F 2p"], [13.6, 77.1, 2, "80% F 2p"], [14.2, 71.1, 2, "58% F 2p, 33% Ru 4d"], [14.6, 74.1, 2, "60% F 2p, 30% Ru 4d"], [15.0, 76.3, 2, "75% F 2p"], [17.0, 55.2, 4, "63% O 2p, 28% C 2p"], [17.2, 54.3, 4, "48% O 2p, 28% C 2p"], [17.6, 61.6, 2, "37% O 2p, 24% Ru 4d"], [17.8, 52.6, 2, "49% O 2p, 33% C 2p"], [20.3, 66.0, 4, "36% O 2p, 27% C 2s"], [34.2, 107.1, 4, "94% F 2s"], [36.1, 78.9, 4, "56% O 2s"], [55.9, 60.1, 6, "98% Ru 4p", "DFT's"], [79.3, 37.5, 2, "95% Ru 4s", "DFT's"], [284.5, 435.3, 4, "99% C 1s", "DFT's"], [526.4, 793.7, 4, "100% O 1s", "DFT's"], [672.1, 1012.9, 4, "100% F 1s", "DFT's"]], "BEB_cross_section_Å²": {"12 eV": 0.241, "15 eV": 1.0, "20 eV": 3.22, "30 eV": 7.32, "50 eV": 11.3, "70 eV": 12.8, "100 eV": 13.4, "200 eV": 11.8, "500 eV": 7.52, "1000 eV": 4.72}, "its_peak": {"eV": 99, "Å²": 13.4}, "BEB_rate_coefficient_for_Maxwellian_electrons_m³_per_s": {"kT = 2 eV": 1.6e-16, "kT = 3 eV": 1.5e-15, "kT = 5 eV": 1.2e-14, "kT = 10 eV": 7.2e-14}, "agreement": "Its first level, at 10.16 eV, is within 1% of ωB97M-V's vertical ionisation energy without its spin–orbit shift. Its peak is 22% above that on Hartree–Fock's levels, and its rate at kT = 3 eV is 75% above theirs."}, "in_ωB97M-V": {"dipole_moment_D": 0.85, "mean_polarisability_Å³": 9.08}, "atoms_in_ωB97X-D3(BJ)_Å": "Ru 0.000 0.000 0.000; F -0.813 0.855 1.529; F 0.025 -1.441 -1.286; C 0.306 1.419 -1.075; O 0.508 2.311 -1.751; C 1.748 0.100 0.443; O 2.850 0.170 0.716", "notes_on_the_results": {"doubts": ["The triplet of RuF2(CO)2 lies too close to its singlet to be sure of its spin."]}, "run_times": ["ωB97X-D3(BJ) relaxations of a neutral species, with its vibrations, and its single points in four functionals and with spin–orbit coupling, and its ions at that structure, its Hartree–Fock orbitals and its dipole in small fields, in PySCF (7 atoms): 1,688 s on 8 vCPUs (AMD EPYC).", "a repeat of a neutral's Hartree–Fock orbitals, in PySCF (7 atoms): 9 s on 16 vCPUs (Intel Xeon).", "ωB97X-D3(BJ) single points of a neutral and its cation, with the neutral's Hartree–Fock orbitals and G0W0 levels, in PySCF (7 atoms): 87 s on 4 vCPUs (Intel Xeon)."]}